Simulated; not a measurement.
{"formula": "CsGdZnSe3", "space_group": "Cmcm", "property": "electronic permittivity and Born charges", "method": {"name": "HSE06 perturbation theory, with the ions held, on the structure from r²SCAN+rVV10, in its magnetic order and averaged over that order's domains", "program": "dft", "known_error": "In our tests of HSE06 on 15 magnetic insulators, beside four in which it gave no value or didn't finish, the electronic permittivity was typically 6% from the measured one, and no crystal's mean error was much over 10%, except in two compounds of Eu, whose values were 20 and 51% too high."}, "notes": ["The indices and the reflectance, at normal incidence, hold well below the gap and above the vibrations, and the polarisability is by Clausius and Mossotti's relation. A single permittivity is a mean over directions, and the single index and the reflectance follow from the mean electronic permittivity. The principal indices are listed lowest first, and the birefringence is their spread.", "Tensors have x along a and y in the plane of a and b, and a Born tensor is that of the atom at its site's listed position, with a row for each direction of the field. An element's sites are numbered in the structure's order.", "The structure's stability wasn't tested in HSE06.", "The remaining notes are on the crystal's structure and ground state.", "The gap in r²SCAN+rVV10 is typically 20 to 30% too narrow, by our tests.", "r²SCAN+rVV10 can choose the wrong magnetic order, or give one to a crystal that really has none."], "caution": "Some of these results are doubtful; see the notes after them.", "structure": {"cell": {"a": 4.159, "b": 15.771, "c": 10.997}, "sites": [["Cs", "4c", 0, 0.2592, 0.25], ["Gd", "4a", 0, 0, 0], ["Zn", "4c", 0, 0.5407, 0.25], ["Se", "4c", 0, 0.9459, 0.25], ["Se", "8f", 0, 0.38, 0.5608]], "relaxed_in": "r²SCAN+rVV10", "starting_structure": "a measured one from the Crystallography Open Database"}, "values": {"electronic_permittivity": 4.94, "refractive_index": 2.22, "principal_refractive_indices": [2.025, 2.313, 2.319], "birefringence": 0.294, "reflectance_below_the_gap": 0.144, "electronic_polarisability_Å3_per_formula_unit": 24.5, "electronic_permittivity_tensor": [[5.35, 0, 0], [0, 4.1, 0], [0, 0, 5.38]], "born_charges_e": [{"site": "Cs", "mean": 1.44, "tensor": [[1.14, 0, 0], [0, 1.91, 0], [0, 0, 1.26]]}, {"site": "Gd", "mean": 3.52, "tensor": [[4.34, 0, 0], [0, 1.76, 0.39], [0, 0.53, 4.47]]}, {"site": "Zn", "mean": 1.57, "tensor": [[2.0, 0, 0], [0, 0.83, 0], [0, 0, 1.9]]}, {"site": "Se1", "mean": -2.26, "tensor": [[-2.33, 0, 0], [0, -1.2, 0], [0, 0, -3.24]]}, {"site": "Se2", "mean": -2.14, "tensor": [[-2.58, 0, 0], [0, -1.65, 0.08], [0, 0.2, -2.19]]}]}, "ground_state": {"method": "r²SCAN+rVV10", "program": "dft", "energy_above_hull_meV_per_atom": 0, "magnetic_order": "antiferromagnetic"}, "notes_on_the_results": {"notes": ["Those differ slightly, which adds to the error of any difference between the runs, and can by itself fail a check.", "The field's k-mesh was a little too coarse. So HSE06's response is corrected by half of the change that PBEsol shows from that mesh to a converged one, since HSE06's electronic permittivity changed by about that share in our tests. Uncorrected, the mean electronic permittivity is 4.84."]}, "run_times": {"this_property": ["HSE06 single point (24 atoms, 8 k-points, spin-polarised): 54 s on 16 vCPUs (AMD EPYC).", "HSE06 DFPT permittivity and Born charges with their ground state (24 atoms, 8 k-points, spin-polarised): 60 min on 32 vCPUs (AMD EPYC).", "PBEsol single point (24 atoms, 16 k-points, spin-polarised): 26 s on 4 vCPUs (AMD EPYC).", "PBEsol single point (24 atoms, 60 k-points, spin-polarised): 24 s on 16 vCPUs (AMD EPYC).", "PBEsol single point with band energies, 2 runs (24 atoms, 60 k-points, spin-polarised): 45 s (bands at 19 k-points) and 62 s (bands at 51 k-points) on 16 vCPUs (AMD EPYC).", "PBEsol DFPT permittivity and Born charges with their ground state (24 atoms, 8 k-points, spin-polarised): 5.3 min on 16 vCPUs (AMD EPYC).", "PBEsol DFPT permittivity and Born charges with their ground state (24 atoms, 24 k-points, further k-points of its own for the field's response, spin-polarised): 4.6 min on 16 vCPUs (AMD EPYC).", "Together these used 35 vCPU-hours."]}}